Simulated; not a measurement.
{"material": "amorphous La₅₀Lu₅₀ oxynitride with 13% N", "nominal_atomic_percent": {"La": 20.76, "Lu": 20.76, "N": 7.6, "O": 50.88}, "how_its_cells_were_made": "The learned potential PET-MAD-S 1.6 cooled 6 melts of about 100 atoms (starting temperature 4100 to 4500 K) at 90 to 280 K/ps, with its pressure corrected to DFT's, to 45% of their starting temperature, and then to 300 K in a few ps. VASP, in r²SCAN+rVV10 without spin, then relaxed each glass's atoms and volume at 0 K. Springs kept the hot anions from pairing. So fast a quench leaves more disorder than a real glass has, and the composition may really crystallise or unmix.", "cell": "Number 1 of 6. One cell's values scatter about the glass's.", "atoms_in_the_cell": {"La": 21, "Lu": 21, "N": 8, "O": 51}, "structure": {"method": "A learned potential's quench, last relaxed in r²SCAN+rVV10 by our DFT code.", "cubic_cell_side_angstrom": 11.748, "positions_angstrom": {"La": [[5.74, 6.64, 5.19], [10.06, 0.45, 3.78], [7.09, 10.13, 0.98], [5.37, 2.2, 0.85], [9.88, 7.73, 0.51], [11.29, 3.69, 5.45], [8.03, 4.47, 2.63], [1.99, 8.09, 0.85], [3.77, 9.87, 4.3], [7.69, 3.77, 7.01], [10.38, 10.24, 9.67], [2.87, 4.88, 3.05], [7.95, 7.15, 8.51], [4.28, 6.83, 8.25], [4.52, 9.84, 9.94], [10.91, 2.26, 9.08], [5.41, 6.73, 0.75], [0.11, 10.78, 0.98], [6.71, 9.97, 6.87], [2.42, 4.79, 11.01], [2.04, 0.56, 9.83]], "Lu": [[6.9, 1.13, 9.65], [11.2, 5.87, 8.58], [0.05, 8.86, 3.81], [1.21, 9.58, 6.93], [1.46, 8.16, 9.65], [1.43, 6.49, 6.06], [5.78, 4.32, 9.78], [1.05, 0.8, 6.29], [8.87, 4.6, 10.86], [2.84, 3.8, 7.27], [4.83, 1.28, 6.91], [9.95, 11.27, 6.82], [8.19, 9.14, 3.96], [5.52, 3.43, 4.31], [0.3, 2.35, 0.66], [9.09, 6.33, 5.19], [11.35, 5.46, 2.44], [3.55, 10.98, 1.03], [2.61, 1.28, 3.45], [9.22, 0.96, 11.7], [6.47, 0.41, 4.08]], "N": [[9.86, 4.65, 3.85], [4.88, 9.21, 0.57], [0.81, 4.57, 7.24], [7.21, 4.93, 4.93], [0.46, 7.73, 7.75], [0.26, 11.3, 8.13], [0.01, 7.55, 1.98], [6.36, 5.55, 7.88]], "O": [[2.62, 1.61, 7.69], [3.44, 5.87, 6.16], [1.78, 0.83, 1.49], [1.06, 4.15, 1.52], [8.33, 11.09, 5.39], [1.3, 2.69, 10.51], [10.01, 8.05, 4.46], [5.23, 11.34, 5.65], [10.51, 1.13, 1.7], [9.35, 10.42, 0.03], [3.89, 2.9, 5.6], [2.28, 10.21, 11.11], [2.12, 9.85, 2.41], [4.19, 0.58, 11.19], [5.7, 11.52, 8.48], [0.8, 1.97, 4.42], [11.46, 0.48, 10.92], [7.66, 7.81, 5.91], [10.6, 10.3, 2.84], [3.44, 7.35, 10.36], [6.51, 2.01, 5.62], [2.9, 9.3, 8.24], [5.23, 5.48, 3.1], [3.16, 6.24, 1.28], [5.96, 9.0, 4.35], [1.83, 8.46, 5.14], [5.97, 2.59, 8.37], [8.85, 9.77, 7.99], [0.82, 6.22, 10.27], [7.91, 8.13, 2.02], [11.48, 10.74, 5.44], [9.6, 5.77, 7.04], [9.57, 5.41, 1.07], [10.53, 1.61, 6.53], [7.07, 0.5, 11.71], [4.68, 4.23, 11.68], [9.01, 0.77, 9.41], [2.51, 11.6, 5.15], [4.58, 0.04, 2.81], [6.92, 5.94, 10.83], [0.88, 5.46, 4.27], [11.7, 8.88, 11.05], [3.71, 4.63, 9.01], [9.51, 3.97, 8.89], [10.18, 2.89, 11.35], [9.64, 6.6, 10.07], [5.93, 8.48, 8.59], [6.77, 2.34, 2.85], [3.9, 2.85, 2.79], [7.88, 11.11, 2.87], [7.22, 3.05, 10.88]]}}, "density": {"method": "The volume that VASP's r²SCAN+rVV10 gave after the learned potential's quench.", "known_error": "It was 4% from the measured density (root mean square) in 45 oxide glasses and dense films.", "g_per_cm3": 7.7}, "thermal_conductivity": {"method": "Calculated by the harmonic theory of Allen and Feldman, in r²SCAN+rVV10 without spin, by our plane-wave PAW DFT code. That relaxed the cell's atoms again at its volume, to 0.003 eV/Å, and found its force constants by perturbation theory, at 500 eV and Γ. They were interpolated to 4×4×4 wavevectors, with the long-ranged forces of the Born charges. A mode's diffusivity sums its couplings to the others by the heat flux, and we gave that sum's delta function a Gaussian's standard deviation of 0.81 meV, which is four spacings of the lower half of the modes. The modes have Bose–Einstein statistics, and the structure is frozen at every temperature. Anharmonicity, the long free paths of sound waves, any electrons' heat and a film's interfaces are left out.", "known_error": "It usually reads low, and it failed its check on films. For about 55 bulk oxide glasses at room temperature, it gave a median 0.8 of the measured value, and 0.65 to 1.1 for eight in ten. About a quarter of those were measured as diffusivities, which we multiplied by our own heat capacities. For 19 oxide and nitride films the median was 0.8 too, but that range was 0.5 to 1.6, and it predicted the changes between one laboratory's films no better than assuming none. In–Zn and In–Ga–Zn oxides read 0.45 to 0.75, and no oxide of Hf or Zr could be checked. Other temperatures are nearly unchecked, and the cold values can be much lower still, as Si₃N₄'s was at 100 K.", "cautions": ["Some of these results are doubtful; see the notes after them."], "at_300_k_w_per_m_k": 0.691, "along_x_y_and_z_at_300_k_w_per_m_k": [0.683, 0.695, 0.696], "by_temperature_w_per_m_k": {"100 K": 0.408, "150 K": 0.527, "200 K": 0.606, "250 K": 0.657, "300 K": 0.691, "400 K": 0.731, "500 K": 0.752, "600 K": 0.764}, "notes_on_the_results": {"cautions": ["In this cell, some interpolated modes away from Γ are imaginary, and are left out."]}}, "dielectric_response": {"method": "Perturbation theory in r²SCAN+rVV10 by our DFT code, on a shifted 2×2×2 mesh, with the ions' part from the harmonic modes at Γ. One soft mode can dominate that part in a cell.", "known_error": "These weren't themselves checked against measurements. In 356 oxide cells both constants were a median 2% above those of a method in VASP, whose static constant erred by about 25% against measured oxides. That one was 1.6 to 1.8 times too high for five of nine films with much La or Zr, and only 0.4 to 0.6 of the four highest measured constants, those of Nb₂O₅, SrTa₂O₆, LaLuO₃ and a bismuth borate.", "electronic_dielectric_constant": 4.65, "static_dielectric_constant": 21.4, "mean_born_charges_e": {"La": 4.02, "Lu": 3.46, "N": -3.18, "O": -2.58}}, "notes_on_the_results": {"remarks": ["1 of the 6 melts showed Bragg peaks at first, and ended amorphous only when cooled again, faster."]}, "run_times": ["r²SCAN+rVV10 relaxation, perturbation theory with a field and Allen–Feldman sums in our DFT code (101 atoms): 1,758 s on 16 vCPUs (AMD EPYC)."]}